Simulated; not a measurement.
{"formula": "YOsGeSi", "space_group": "P2_1/m", "property": "electric field gradients and quadrupole couplings", "method": {"name": "r²SCAN", "program": "dft", "known_error": "These runs use's own PAW data, which differ from the ground state's."}, "notes": ["The gradients are for atoms at rest. Vzz is the tensor's principal value of largest size. A coupling is the size of eQVzz/h, for the isotope's tabulated quadrupole moment Q (Stone, IAEA, INDC(NDS)-0833, 2021).", "Spin–orbit coupling is left out, which can move the gradients at and beside Os. In our tests it moved some heavy elements' by next to nothing, and Bi's in Bi₂Se₃ by over half.", "We haven't compared a gradient at Os with measurement, so the known error doesn't cover it."], "caution": "Some of these results are doubtful; see the notes after them.", "structure": {"cell": {"a": 4.417, "b": 4.139, "c": 8.243, "beta": 100.5}, "sites": [["Y", "2e", 0.1157, 0.25, 0.2109], ["Os", "2e", 0.3793, 0.25, 0.6099], ["Ge", "2e", 0.4193, 0.25, 0.9046], ["Si", "2e", 0.8359, 0.25, 0.5027]], "relaxed_in": "r²SCAN", "starting_structure": "a guess, made by putting other elements into another crystal's structure, and relaxing or resizing it with learned potentials"}, "values": {"sites": {"Y": {"Vzz_1e21_V_per_m2": -3.01, "asymmetry": 0.76}, "Os": {"Vzz_1e21_V_per_m2": -13.2, "asymmetry": 0.32, "Vzz_axis": "towards a neighbouring Si", "isotope": "189Os", "quadrupole_coupling_size_MHz": 274, "highest_NQR_line_MHz": 139}, "Ge": {"Vzz_1e21_V_per_m2": -13.5, "asymmetry": 0.23, "isotope": "73Ge", "quadrupole_coupling_size_MHz": 63.8, "highest_NQR_line_MHz": 10.6}, "Si": {"Vzz_1e21_V_per_m2": -2.97, "asymmetry": 0.51}}}, "ground_state": {"method": "r²SCAN", "program": "dft", "energy_above_hull_meV_per_atom": 0, "magnetic_order": "none"}, "notes_on_the_results": {"notes": ["By Löwdin's projections in the DFT code, Os's d orbitals hold 7.28 electrons, and dxy + dx²−y² − (dxz + dyz)/2 − dz² is 0.00, with z along the axis of Vzz. These counts move charge from anions to cations, so they compare only between sites with like neighbours, and to about 0.03 electron. A positive imbalance makes Vzz more positive, but uneven p orbitals, which aren't counted, often outweigh it.", "At Y, Ge and Si, a coarser mesh of k-points may change the gradient by up to a quarter, or by 0.04 × 10²¹ V/m² where it is small."]}, "run_times": {"this_property": ["r²SCAN single point with electric field gradients (8 atoms, 2,560 k-points): 57 s on 16 vCPUs (Intel Xeon).", "r²SCAN single point with electric field gradients on a coarser k-mesh as a check (8 atoms, 1,320 k-points): 2.3 min on 4 vCPUs (Intel Xeon).", "r²SCAN single point (8 atoms, 600 k-points): 24 s on 16 vCPUs (Intel Xeon).", "Together these used 31 vCPU-minutes."]}}